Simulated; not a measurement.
{"formula": "KSrNpO4", "space_group": "I4mm", "property": "band gap", "method": {"name": "HSE06, without phonons or spin–orbit coupling", "program": "dft", "known_error": "We have no test on such magnets, and in our tests on four magnetic dioxides of actinides HSE06 missed the measured gap by 0.3 eV on average."}, "notes": ["The least direct gap is taken within one spin.", "HSE06's band edges were sought on its k-mesh, at points where the ground state's bands lie at or near their edges, and where its own levels pointed to a narrower gap. So a place that symmetry doesn't fix is usually taken from those bands, and is only rough.", "Spin–orbit coupling, which is left out, splits a partly filled f shell, and may change this gap markedly.", "Coordinates of k are in the reciprocal axes of the conventional cell.", "The remaining notes are on the crystal's structure and ground state.", "A partly filled 5f shell has several states in r²SCAN, and a calculation can end in one that is up to 0.1 eV per atom above the lowest, with another gap and another ranking of the magnetic orders.", "The ground state's moments on neptunium are the spins alone, without the orbital moments that spin–orbit coupling brings. The real moments on neptunium, and their order, may be quite different, or they may vanish.", "r²SCAN puts the filled 5f levels of neptunium too high and the empty ones too low, so the real gap may be much wider than r²SCAN's, as it was by 1.5 to 2 eV in our tests of three dioxides.", "r²SCAN can choose the wrong magnetic order, or give one to a crystal that really has none."], "caution": "The crystal's structure or ground state is in some doubt; see the notes after the results.", "values": {"band_gap_eV": 2.63, "gap_type": "indirect", "valence_top_at": "Γ", "conduction_bottom_at": "zone-boundary point k = (0.5, 0.5, 0)", "least_direct_gap_eV": 3.25, "least_direct_gap_at": "near k = (0.17, 0, 0.95)", "band_gap_with_spin_orbit_eV": null}, "structure": {"cell": {"a": 4.385, "c": 12.613}, "sites": [["K", "2a", 0, 0, 0], ["Sr", "2a", 0, 0, 0.2877], ["Np", "2a", 0, 0, 0.6426], ["O", "2a", 0, 0, 0.4825], ["O", "2a", 0, 0, 0.8011], ["O", "4b", 0, 0.5, 0.1587]], "relaxed_in": "r²SCAN", "starting_structure": "a calculated one from the Alexandria database"}, "ground_state": {"method": "r²SCAN", "program": "dft", "energy_above_hull_meV_per_atom": 47, "band_gap_eV": 0.64, "band_gap_with_spin_orbit_eV": 0.46, "magnetic_order": "ferromagnetic", "kind_of_order_is_decided_in_this_method": false}, "notes_on_the_results": {"notes": ["Both edges belong to the majority spin.", "HSE06 with spin–orbit coupling isn't set up here for magnets. The change that the coupling makes in r²SCAN would leave a gap of 2.46 eV, but what it does to this partly filled shell there needn't hold in HSE06.", "The remaining notes are on the crystal's structure and ground state.", "The magnetic order is undecided, since an order that lay near or below parallel spins in rougher runs has no final run on this structure.", "The gap depends on the magnetic order: on the k-points of the final runs in r²SCAN, an order with opposed spins at +1.4 meV per Np has a gap about 0.3 eV wider than the given order's.", "A distortion to a lower symmetry strains the crystal by up to 0.3% and shifts atoms by up to 0.09 Å, which is averaged out in the structure that is given."]}, "run_times": {"this_property": ["HSE06 single point with band energies, 2 runs (7 atoms, 64 k-points, bands at 4 k-points, spin-polarised): 2.1 to 2.7 min each on 16 vCPUs (Intel Xeon).", "PBEsol+U single point, 2 runs (7 atoms, 30 k-points, spin-polarised): 16 to 65 s each on 4 vCPUs (Intel Xeon).", "PBEsol+U search for the lowest filling of the orbitals (7 atoms, 30 k-points, spin-polarised, light settings): 43 s on 4 vCPUs (Intel Xeon).", "Together these used 85 vCPU-minutes."]}}